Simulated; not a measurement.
{"formula": "C16H13ClO2", "space_group": "P2_1", "property": "orbital make-up of the electronic states", "method": {"name": "r²SCAN+rVV10, with Löwdin's projections of the states", "program": "our DFT code", "known_error": "In our tests on 61 crystals, our DFT code and VASP agreed within 0.05 eV on a centre and 1 point on a share nine times in ten, but another choice of orbitals often changes a share by 10 to 60% of itself, and typically moves a centre by 0.1 eV, or by 0.3 for an early metal's d and 0.7 for a metal's p."}, "notes": ["Our DFT code projects the states on free atoms' orbitals, made orthogonal by Löwdin's method, and our own script averages over energy, so counts and shares are approximate.", "A shell's centre is the mean energy of the middle 80% of its filled states, over all its element's atoms, and its marks are the means around their 10% and 90% points. Its count includes its share of the bonds, so a formally empty shell has one too.", "Energies are from the valence-band top, and states are counted down to −12 eV. A shell may have gaps between its marks, so its centre is a mean and needn't be a level. Weight in a distant band can pull a mark far out, and the centre too.", "The shares of the highest filled and the lowest empty state are means over any states that are degenerate with them. Those within 0.3 eV can differ, since a flatter band nearby can outweigh that state.", "The rest of the states lies in shells that aren't named, such as most elements' outer s, or in no orbital, as between the atoms.", "The remaining notes are on the crystal's structure and ground state.", "In a crystal of molecules, the gap in r²SCAN+rVV10 was typically 35 to 45% narrower than by G₀W₀ in our tests."], "caution": "Some of these results are doubtful; see the notes after them.", "structure": {"cell": {"a": 11.042, "b": 4.498, "c": 13.524, "beta": 112.26}, "sites": [["C", "2a", 0.0271, -0.0183, 0.1445], ["C", "2a", 0.0426, 0.1418, 0.2366], ["C", "2a", 0.1111, 0.03, 0.0914], ["C", "2a", 0.1211, 0.8315, 0.7082], ["C", "2a", 0.1432, 0.3498, 0.2765], ["C", "2a", 0.1742, 0.762, 0.6223], ["C", "2a", 0.2094, 0.2411, 0.131], ["C", "2a", 0.2272, 0.3997, 0.2236], ["C", "2a", 0.2295, 0.8763, 0.8147], ["C", "2a", 0.2771, 0.9864, 0.6254], ["C", "2a", 0.2914, 0.0836, 0.5331], ["C", "2a", 0.3424, 1, 0.8214], ["C", "2a", 0.3632, 0.0901, 0.7257], ["C", "2a", 0.39, 0.2854, 0.5392], ["C", "2a", 0.463, 0.287, 0.7308], ["C", "2a", 0.4762, 0.3852, 0.638], ["H", "2a", 0.0226, 0.5671, 0.5123], ["H", "2a", 0.0514, 0.3202, 0.8847], ["H", "2a", 0.0603, 0.0332, 0.6852], ["H", "2a", 0.0994, 0.9056, 0.0197], ["H", "2a", 0.1548, 0.4736, 0.3484], ["H", "2a", 0.2213, 0.5426, 0.641], ["H", "2a", 0.2112, 0.8173, 0.8856], ["H", "2a", 0.224, 0.0033, 0.4565], ["H", "2a", 0.3049, 0.5624, 0.2532], ["H", "2a", 0.3992, 0.3669, 0.4669], ["H", "2a", 0.4189, 0.0474, 0.8985], ["H", "2a", 0.4473, 1.0427, 0.3571], ["H", "2a", 0.4716, 0.8682, 0.1919], ["O", "2a", 0.0399, 0.5834, 0.7116], ["O", "2a", 0.0731, 0.7526, 0.5192], ["Cl", "2a", 0.3096, 0.3156, 0.0607]], "relaxed_in": "r²SCAN+rVV10", "starting_structure": "a measured one from the Crystallography Open Database"}, "values": {"filled_shells": {"C 2p": {"electrons_per_atom": 2.8, "centre_eV": -5.04, "lower_mark_eV": -9.6, "upper_mark_eV": -1.2}, "H 1s": {"electrons_per_atom": 0.7, "centre_eV": -6.05, "lower_mark_eV": -10.0, "upper_mark_eV": -2.9}, "O 2p": {"electrons_per_atom": 4.6, "centre_eV": -4.39, "lower_mark_eV": -9.0, "upper_mark_eV": -1.4}, "Cl 3p": {"electrons_per_atom": 5.1, "centre_eV": -3.61, "lower_mark_eV": -6.9, "upper_mark_eV": -1.8}}, "shares_within_0.3_eV_of_the_valence_band_top_percent": {"C 2p": 89, "O 2p": 5, "H 1s": 4, "Cl 3p": 1, "the rest": 1}, "shares_within_0.3_eV_of_the_conduction_band_bottom_percent": {"C 2p": 91, "H 1s": 2, "the rest": 6}, "shares_of_the_highest_filled_state_percent": {"C 2p": 88, "O 2p": 5, "H 1s": 5, "the rest": 1}, "shares_of_the_lowest_empty_state_percent": {"C 2p": 90, "H 1s": 3, "the rest": 6}}, "ground_state": {"method": "r²SCAN+rVV10", "program": "our DFT code", "energy_above_hull_meV_per_atom": 222, "magnetic_order": "none"}, "notes_on_the_results": {"notes": ["What a shell has below the lowest energy that is counted, as in the 2s bands of N, O and F, is left out, so its count can be short. That limit may run through a band here, so the marks and centres of H 1s may depend on it.", "The remaining notes are on the crystal's structure and ground state.", "Its volume ends 8% smaller than in the measured structure from which it began. The calculation leaves out thermal and zero-point expansion."]}, "run_times": {"this_property": ["Our DFT code, r²SCAN+rVV10 single point with density of states (64 atoms, 54 k-points, 390-point k-mesh for the density of states): 5.1 min on 16 vCPUs (Intel Xeon)."]}}